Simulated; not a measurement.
{"material": "amorphous SiO₂/largely crystalline HfO₂ with an oxide layer of Te, at 10.9×10¹⁴ cations/cm²", "family": "thinner and thicker dipole layers between amorphous silica and largely crystalline hafnia", "design": {"dopant": "Te", "codopant": null, "share": 50, "cations": 12}, "added_cations_1e14_per_cm2": {"Te": 10.88}, "method": "Learned potentials made this structure. NEP89 quenched the two films, and PET-MAD relaxed them, and then, with every mass set to 25 u, melted the middle of the stack at 5000 K, held it at 3200 K for 4.5 ps, cooled it to 1400 K in 9 ps and then to 100 K, and relaxed it. r²SCAN at 500 eV (PAW, Γ point, dipole correction) then relaxed it for up to 12 steps, towards 0.12 eV/Å. Atoms tagged 0 stayed where the potentials put them, and those tagged 2 moved as one body. The undoped stacks' and crystalline oxides' values were calculated beforehand in the DFT code, with the same PAW files. A threshold shift is the vacuum step of a blank, which is the same stack with a layer of HfO₂, less this stack's. The blank's layer has as many cations as this one. What HSE06 adds to the blank is taken from a blank with eight. No cell was tested for whether bonds still join the silica to the hafnia.", "check_against_measurements": "At this dose the method failed its check. With La, Al and Y, mean shifts from the blank were 0.37 V off, where predicting no shift gives 0.29, though the three came out in the measured order. From the stack with no layer, which wasn't the check's zero, they were 0.20 V off. The measured values were interpolated or scaled from other doses, and the other elements and quantities are unchecked at this one. No measured shift was compared for Te.", "limits": "There is no silicon channel, gate metal or fixed charge, and the layer was put at the interface by hand. The potentials have no explicit long-range electrostatics. PET-MAD's energies favour large dipoles more than r²SCAN's do, so it probably exaggerates differences between layers. The slab's free faces can set its gap. The melt's height is fixed by an assumed volume for each oxide, which the added thickness mostly repeats.", "note": "This is one small glass. Its step scatters from glass to glass by 0.6 to 1.2 V, depending on the layer, so only the mean of many is a prediction. A state's shares are as the DFT code divides it among the atoms, and another division would give other shares.", "zero_of_the_shifts": "The blank only adds HfO₂ to HfO₂, which should shift nothing, yet its vacuum step lies 0.41 ± 0.05 V from that of the stack with no layer, for an unknown cause. So the zero of these shifts is unsure by about that much, and those from the blank were mostly more negative than the measured ones.", "threshold_shift_of_all_cells_V": {"mean": -0.941, "standard_error": 0.08, "cells": 128, "mean_from_the_stack_with_no_layer": -0.531}, "r2SCAN": {"vacuum_step_hafnia_less_silica_eV": -1.693, "slab_gap_eV": 3.427, "highest_filled_state_shares": {"Si": 0.0, "O": 0.77, "Hf": 0.03, "Te": 0.19}, "lowest_empty_state_shares": {"Si": 0.01, "O": 0.42, "Hf": 0.03, "Te": 0.54}, "threshold_shift_V": -0.236, "largest_force_left_eV_per_angstrom": 0.107, "dopants": {"Te": {"effective_coordination_number": 3.53, "oxygen_bond_angstrom": 1.946, "share_of_its_oxygens_on_Si": 0.22, "share_of_its_oxygens_on_Hf": 0.56}}, "Si_O_Si_bridges": 42, "oxygens_on_one_Si": 12, "O_O_bonds": 0}, "structure_from_the_learned_potentials": {"cell_angstrom": [10.5, 10.5, 32.0], "elements": "Si Si O O Si O O Si O Si Si Si O O O O Si Si O O O O Si O O O O O Si O Si O O O O O Si O Si O Si O O O O O O O O O Si O Si Si Si Si O Si O O O O O Si Si O O O O O O Si O Hf O Hf O O O O O O O O O Hf O Hf Hf O O O O O O Hf Hf O Hf Hf O O O O O O Hf Hf O Hf Hf Hf O O Hf O Hf O O Hf O Hf O O Hf Hf O Hf O O O O O O Hf O O O O Hf O Hf O O O Te O O Te Te O O Te O O O O O O O Te O Te O Te Te O O O O Te Te O O Te Te O O O O", "tags": "011000010001101000101101010110100101011010111000000101110001111011010101222121111121211212211212111121122221112122212222222212112221112211221111111111111111111111111111111111111111", "positions_angstrom": [[4.136, 7.156, 6.386], [7.798, 7.361, 15.322], [6.372, 4.666, 11.932], [8.192, 3.64, 8.704], [0.783, 10.255, 6.038], [3.46, 0.611, 9.07], [5.888, 6.121, 8.605], [4.812, 8.169, 12.036], [10.328, 5.417, 7.983], [1.398, 2.364, 6.532], [1.23, 7.497, 5.957], [7.435, 9.39, 12.807], [9.252, 6.71, 15.463], [1.045, 3.868, 6.108], [2.457, 2.765, 9.991], [9.166, 0.664, 8.903], [3.33, 0.616, 7.463], [4.938, 7.411, 9.001], [2.516, 7.079, 12.006], [4.761, 0.127, 6.923], [7.455, 0.328, 13.547], [4.923, 0.393, 14.259], [5.347, 4.935, 7.583], [3.183, 0.814, 11.736], [4.253, 4.158, 8.492], [7.648, 8.306, 14.007], [7.31, 9.97, 7.139], [1.216, 6.201, 9.914], [9.048, 7.817, 11.073], [4.71, 5.647, 6.267], [8.643, 3.344, 10.214], [0.608, 2.029, 7.913], [0.932, 1.259, 5.403], [1.087, 0.552, 10.112], [3.703, 7.352, 7.945], [6.032, 9.232, 12.022], [5.804, 9.42, 7.207], [4.942, 2.916, 10.597], [7.777, 5.493, 11.915], [8.168, 1.87, 6.758], [0.009, 1.447, 9.301], [9.794, 10.191, 6.634], [6.313, 1.595, 15.81], [7.491, 2.483, 10.987], [1.109, 4.996, 12.455], [0.265, 6.257, 5.514], [1.03, 7.616, 7.586], [5.348, 8.243, 6.139], [2.071, 10.156, 7.056], [5.714, 8.797, 8.711], [7.937, 3.423, 7.131], [10.068, 2.62, 10.298], [8.584, 0.428, 7.381], [2.582, 1.176, 10.289], [3.733, 3.764, 9.955], [1.923, 5.753, 11.303], [6.418, 3.913, 6.954], [10.377, 4.962, 6.421], [2.784, 7.264, 5.529], [4.561, 7.566, 10.551], [10.135, 7.251, 12.124], [8.829, 4.752, 10.931], [1.19, 7.618, 14.282], [0.256, 6.779, 8.752], [6.139, 3.087, 11.636], [8.612, 9.288, 11.66], [2.973, 2.084, 6.833], [9.626, 7.698, 9.531], [0.846, 8.879, 5.187], [1.963, 10.427, 14.138], [8.918, 4.305, 6.176], [6.507, 1.508, 14.11], [3.619, 0.331, 26.749], [10.239, 7.329, 25.286], [6.105, 2.08, 24.985], [8.637, 5.302, 22.533], [6.103, 5.579, 24.993], [5.807, 5.535, 21.832], [5.354, 6.967, 12.987], [9.728, 2.056, 21.032], [7.264, 2.156, 20.179], [4.569, 3.881, 16.052], [0.854, 9.078, 24.993], [9.19, 1.124, 18.484], [0.852, 5.58, 24.999], [3.594, 9.009, 22.687], [1.707, 6.134, 18.698], [2.326, 2.08, 26.377], [6.278, 0.271, 20.581], [8.868, 3.828, 26.754], [8.828, 2.085, 24.79], [3.014, 4.302, 21.334], [10.062, 0.336, 23.004], [3.581, 2.086, 24.793], [3.646, 8.995, 12.831], [10.239, 3.829, 25.282], [3.83, 5.649, 22.598], [7.969, 4.529, 20.62], [10.387, 6.013, 13.768], [8.705, 2.09, 22.745], [6.104, 9.078, 24.99], [4.685, 3.762, 23.17], [9.879, 3.801, 23.216], [3.58, 9.077, 24.797], [3.617, 3.829, 26.752], [8.826, 5.578, 24.797], [2.325, 5.578, 26.382], [3.3, 5.236, 19.519], [10.364, 4.023, 14.576], [8.574, 9.058, 22.52], [2.325, 9.078, 26.381], [3.599, 2.105, 22.654], [8.868, 0.332, 26.744], [8.866, 7.329, 26.756], [7.574, 9.078, 26.378], [2.288, 7.064, 22.814], [10.242, 0.33, 25.277], [6.426, 3.828, 26.803], [3.576, 5.578, 24.796], [7.576, 2.08, 26.374], [3.616, 7.328, 26.75], [4.992, 0.33, 25.279], [6.429, 0.331, 26.803], [1.176, 3.828, 26.809], [5.965, 7.437, 21.114], [7.574, 5.578, 26.38], [4.975, 1.86, 21.192], [6.073, 3.651, 21.267], [1.179, 0.33, 26.804], [1.176, 7.331, 26.813], [6.426, 7.33, 26.806], [3.177, 3.579, 18.142], [4.354, 0.319, 23.216], [7.672, 7.198, 22.43], [4.988, 3.829, 25.278], [8.828, 9.075, 24.795], [7.367, 9.02, 20.795], [4.875, 7.467, 23.146], [0.854, 2.081, 24.99], [4.989, 7.327, 25.28], [3.933, 7.276, 15.398], [5.495, 3.369, 17.779], [10.142, 7.618, 23.132], [0.792, 2.675, 17.447], [5.138, 1.46, 18.177], [0.759, 7.357, 21.557], [4.14, 6.246, 17.851], [3.35, 1.272, 16.199], [3.243, 1.192, 13.668], [8.756, 3.139, 19.371], [7.655, 6.958, 11.226], [6.578, 7.151, 19.171], [2.574, 6.91, 17.055], [7.666, 2.791, 14.055], [4.876, 9.315, 21.11], [7.49, 3.51, 17.888], [6.601, 9.99, 18.619], [6.59, 6.19, 15.358], [5.237, 4.29, 19.489], [7.402, 8.32, 16.627], [2.601, 3.445, 16.349], [9.91, 9.13, 21.043], [0.631, 0.441, 21.262], [8.434, 5.505, 13.367], [7.753, 8.485, 18.541], [4.888, 5.945, 14.507], [1.781, 1.713, 22.136], [5.61, 2.294, 12.951], [2.021, 5.34, 16.059], [1.828, 9.534, 21.992], [1.719, 8.661, 12.801], [8.754, 3.575, 15.375], [3.957, 6.751, 20.729], [7.367, 3.564, 22.848], [4.987, 0.367, 16.576], [10.449, 1.044, 17.107], [9.329, 1.695, 15.716], [10.229, 5.758, 21.366], [7.453, 0.427, 22.347], [3.307, 4.999, 10.867]]}, "structure_after_r2SCAN": {"cell_angstrom": [10.5, 10.5, 32.0], "elements": "Si Si O O Si O O Si O Si Si Si O O O O Si Si O O O O Si O O O O O Si O Si O O O O O Si O Si O Si O O O O O O O O O Si O Si Si Si Si O Si O O O O O Si Si O O O O O O Si O Hf O Hf O O O O O O O O O Hf O Hf Hf O O O O O O Hf Hf O Hf Hf O O O O O O Hf Hf O Hf Hf Hf O O Hf O Hf O O Hf O Hf O O Hf Hf O Hf O O O O O O Hf O O O O Hf O Hf O O O Te O O Te Te O O Te O O O O O O O Te O Te O Te Te O O O O Te Te O O Te Te O O O O", "tags": "011000010001101000101101010110100101011010111000000101110001111011010101222121111121211212211212111121122221112122212222222212112221112211221111111111111111111111111111111111111111", "positions_angstrom": [[4.136, 7.156, 6.386], [7.94, 7.68, 15.333], [6.465, 4.787, 11.981], [8.192, 3.64, 8.704], [0.783, 10.255, 6.038], [3.46, 0.611, 9.07], [5.888, 6.121, 8.605], [4.939, 8.266, 12.003], [10.328, 5.417, 7.983], [1.398, 2.364, 6.532], [1.23, 7.497, 5.957], [7.533, 9.55, 12.712], [9.396, 7.034, 15.413], [1.045, 3.868, 6.108], [2.494, 2.814, 10.013], [9.166, 0.664, 8.903], [3.33, 0.616, 7.463], [4.938, 7.411, 9.001], [2.486, 7.332, 11.785], [4.761, 0.127, 6.923], [7.586, 0.514, 13.368], [5.068, 0.511, 14.262], [5.347, 4.935, 7.583], [3.246, 0.882, 11.732], [4.253, 4.158, 8.492], [7.736, 8.549, 13.98], [7.31, 9.97, 7.139], [1.215, 6.165, 9.882], [9.13, 7.902, 11.083], [4.71, 5.647, 6.267], [8.677, 3.396, 10.21], [0.608, 2.029, 7.913], [0.932, 1.259, 5.403], [1.11, 0.595, 10.131], [3.703, 7.352, 7.945], [6.136, 9.346, 11.93], [5.804, 9.42, 7.207], [4.972, 3.049, 10.646], [7.898, 5.549, 11.962], [8.168, 1.87, 6.758], [0.01, 1.452, 9.303], [9.794, 10.191, 6.634], [6.561, 1.764, 15.704], [7.51, 2.575, 10.995], [1.226, 5.187, 12.501], [0.265, 6.257, 5.514], [1.03, 7.616, 7.586], [5.348, 8.243, 6.139], [2.071, 10.156, 7.056], [5.714, 8.797, 8.711], [7.937, 3.423, 7.131], [10.081, 2.639, 10.291], [8.584, 0.428, 7.381], [2.608, 1.222, 10.289], [3.746, 3.838, 9.976], [1.976, 5.893, 11.276], [6.418, 3.913, 6.954], [10.377, 4.962, 6.421], [2.784, 7.264, 5.529], [4.664, 7.57, 10.571], [10.205, 7.401, 12.174], [8.895, 4.808, 10.926], [1.456, 7.757, 14.25], [0.256, 6.779, 8.752], [6.189, 3.227, 11.649], [8.704, 9.4, 11.574], [2.973, 2.084, 6.833], [9.664, 7.719, 9.542], [0.846, 8.879, 5.187], [2.17, 10.534, 14.186], [8.918, 4.305, 6.176], [6.719, 1.691, 14.026], [4.038, 0.582, 26.812], [10.658, 7.579, 25.349], [6.524, 2.33, 25.049], [9.04, 5.533, 22.58], [6.522, 5.829, 25.056], [6.235, 5.78, 21.898], [5.465, 7.113, 13.02], [10.122, 2.237, 21.058], [7.654, 2.396, 20.197], [4.938, 4.157, 16.132], [1.273, 9.328, 25.057], [9.594, 1.412, 18.462], [1.271, 5.83, 25.062], [4.003, 9.263, 22.753], [2.062, 6.442, 18.826], [2.745, 2.33, 26.441], [6.703, 0.515, 20.706], [9.287, 4.078, 26.818], [9.248, 2.335, 24.853], [3.398, 4.566, 21.409], [10.497, 0.593, 23.073], [4.0, 2.337, 24.857], [3.766, 9.086, 12.786], [10.658, 4.08, 25.346], [4.253, 5.89, 22.66], [8.379, 4.763, 20.67], [10.581, 6.244, 13.818], [9.156, 2.339, 22.807], [6.523, 9.329, 25.054], [5.103, 4.007, 23.225], [10.302, 4.042, 23.269], [3.999, 9.328, 24.86], [4.036, 4.079, 26.815], [9.245, 5.828, 24.861], [2.744, 5.828, 26.446], [3.663, 5.485, 19.595], [10.5, 4.36, 14.741], [9.002, 9.322, 22.585], [2.744, 9.328, 26.444], [4.002, 2.357, 22.715], [9.287, 0.582, 26.808], [9.285, 7.579, 26.819], [7.993, 9.328, 26.442], [2.688, 7.294, 22.864], [10.661, 0.58, 25.34], [6.846, 4.078, 26.867], [3.995, 5.828, 24.859], [7.995, 2.33, 26.438], [4.035, 7.578, 26.814], [5.411, 0.58, 25.343], [6.848, 0.581, 26.867], [1.595, 4.078, 26.873], [6.387, 7.686, 21.177], [7.993, 5.828, 26.444], [5.384, 2.1, 21.26], [6.481, 3.9, 21.308], [1.598, 0.58, 26.867], [1.595, 7.581, 26.877], [6.845, 7.58, 26.87], [3.489, 3.857, 18.186], [4.763, 0.568, 23.277], [8.111, 7.436, 22.497], [5.407, 4.079, 25.342], [9.247, 9.326, 24.859], [7.785, 9.262, 20.883], [5.285, 7.717, 23.206], [1.273, 2.331, 25.054], [5.408, 7.577, 25.343], [4.205, 7.687, 15.519], [5.861, 3.654, 17.83], [10.586, 7.926, 23.18], [1.157, 2.934, 17.358], [5.444, 1.75, 18.085], [1.187, 7.606, 21.622], [4.473, 6.552, 17.926], [3.585, 1.569, 16.187], [3.404, 1.308, 13.65], [9.143, 3.378, 19.384], [7.764, 7.03, 11.324], [6.95, 7.442, 19.209], [2.885, 7.219, 17.2], [7.899, 2.917, 13.869], [5.298, 9.55, 21.193], [7.856, 3.778, 17.947], [6.958, 10.277, 18.736], [6.764, 6.492, 15.38], [5.587, 4.539, 19.557], [7.599, 8.646, 16.644], [2.937, 3.741, 16.385], [10.315, 9.472, 21.092], [1.053, 0.68, 21.28], [8.589, 5.519, 13.42], [8.071, 8.781, 18.528], [5.017, 6.271, 14.642], [2.193, 1.938, 22.201], [5.683, 2.463, 12.99], [2.369, 5.665, 16.178], [2.239, 9.773, 22.048], [1.853, 8.854, 12.78], [8.752, 3.948, 15.19], [4.38, 6.981, 20.795], [7.788, 3.784, 22.884], [5.202, 0.644, 16.531], [10.67, 1.408, 16.942], [9.42, 2.148, 15.763], [10.664, 6.01, 21.478], [7.87, 0.683, 22.449], [3.344, 5.103, 10.86]]}, "run_times": ["melt and quench of 2 cells with the learned potential PET-MAD, 64 runs (180 atoms): 2,871 to 10,060 s each on 4 vCPUs (AMD EPYC, Intel Xeon).", "r²SCAN relaxation, 128 runs (180 atoms): 181 to 1,734 s each on 16 vCPUs (AMD EPYC, Intel Xeon).", "HSE06 single point, 4 runs (180 atoms): 1,315 to 2,470 s each on 16 vCPUs (Intel Xeon)."]}